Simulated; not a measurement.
{"formula": "Sc2MgPd", "space_group": "P4/mmm", "property": "orbital make-up of the electronic states", "method": {"name": "r²SCAN, with Löwdin's projections of the states", "program": "our DFT code", "known_error": "In our tests on 61 crystals, our DFT code and VASP agreed within 0.05 eV on a centre and 1 point on a share nine times in ten, but another choice of orbitals often changes a share by 10 to 60% of itself, and typically moves a centre by 0.1 eV, or by 0.3 for an early metal's d and 0.7 for a metal's p."}, "notes": ["Our DFT code projects the states on free atoms' orbitals, made orthogonal by Löwdin's method, and our own script averages over energy, so counts and shares are approximate.", "A shell's centre is the mean energy of the middle 80% of its filled states, over all its element's atoms, and its marks are the means around their 10% and 90% points. Its count includes its share of the bonds, so a formally empty shell has one too.", "Energies are from the Fermi level, and states are counted down to −12 eV, or −17 for Sc 3d. A shell may have gaps between its marks, so its centre is a mean and needn't be a level. Weight in a distant band can pull a mark far out, and the centre too.", "Densities of states are of both spins, and are converged to about 5%, except beside narrow peaks and in dips. Those at the Fermi level are averaged over about 0.1 eV, so beside a steep edge they take in its tail.", "The rest of the states lies in shells that aren't named, such as most elements' outer s, or in no orbital, as between the atoms. Most metals' empty p shells aren't projected on, so their neighbours' counts and shares take in part of that weight.", "The d shell of Sc is wide enough to take in part of the neighbours' states, so its weight in the filled states and at the Fermi level can be too high."], "values": {"filled_shells": {"Sc 3d": {"electrons_per_atom": 1.9, "centre_eV": -1.66, "lower_mark_eV": -4.0, "upper_mark_eV": -0.2}, "Pd 4d": {"electrons_per_atom": 9.3, "centre_eV": -3.72, "lower_mark_eV": -4.4, "upper_mark_eV": -2.7}}, "states_at_the_fermi_level_per_eV_per_atom": 0.59, "mean_states_per_eV_per_atom_in_ranges_from_the_fermi_level": {"−1.5 to 0 eV": 0.64, "−0.3 to 0 eV": 0.62, "0 to 0.3 eV": 0.75, "0 to 1.5 eV": 1.19}, "shares_at_the_fermi_level_percent": {"Sc 3d": 66, "Pd 4d": 7, "the rest": 27}, "states_at_the_fermi_level_per_eV_per_atom_of_its_element": {"Sc 3d": 0.78, "Pd 4d": 0.16}}, "structure": {"cell": {"a": 3.387, "c": 7.139}, "sites": [["Sc", "2g", 0, 0, 0.2818], ["Mg", "1c", 0.5, 0.5, 0], ["Pd", "1d", 0.5, 0.5, 0.5]], "relaxed_in": "r²SCAN", "starting_structure": "a calculated one from the Alexandria database"}, "ground_state": {"method": "r²SCAN", "program": "our DFT code", "energy_above_hull_meV_per_atom": 31, "magnetic_order": "none"}, "notes_on_the_results": {"notes": ["Within 1.5 eV of the Fermi level the density of states, per eV and atom and averaged over about 0.1 eV, is highest (1.97) at the upper end of that range. Within 1.5 eV of the Fermi level it is lowest (0.37) at the lower end of that range."]}, "run_times": {"this_property": ["Our DFT code, r²SCAN single point with density of states (4 atoms, 605 k-points, 3,249-point k-mesh for the density of states): 15 s on 4 vCPUs (AMD EPYC)."]}}